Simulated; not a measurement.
{"formula": "La5Ga2Sb", "space_group": "I4/mcm", "property": "Bader charges", "method": {"name": "r²SCAN, with Bader's analysis of the density", "program": "our DFT code", "known_error": "In our tests on over 100 crystals, our DFT code's and VASP's mean charges of an element differed by 0.01 e in the median, and by about 0.3 e at most, in perchlorates, where our DFT code's match a calculation with all the electrons."}, "notes": ["Sites are numbered by element in the order of the structure's list, and are given only where an element's atoms differ by 0.05 e or more.", "A Bader charge is not an oxidation state: in a salt it's usually smaller, and in an alloy it also counts how the atoms share the space.", "Our own script averages the atoms' charges, and gives any maximum of the density on a bond between two like atoms of a non-metal or metalloid to those atoms.", "The values leave out spin–orbit coupling.", "The remaining notes are on the crystal's structure and ground state.", "r²SCAN can give a metal moments that are too large, or that the real one lacks, and can choose the wrong order."], "caution": "Some of these results are doubtful; see the notes after them.", "values": {"mean_charges_e": null}, "structure": {"cell": {"a": 8.473, "c": 13.788}, "sites": [["La", "4c", 0, 0, 0], ["La", "16l", 0.1657, 0.6657, 0.1453], ["Ga", "8h", 0.3731, 0.8731, 0], ["Sb", "4a", 0, 0, 0.25]], "relaxed_in": "r²SCAN", "starting_structure": "a calculated one from the Alexandria database"}, "ground_state": {"method": "r²SCAN", "program": "our DFT code", "energy_above_hull_meV_per_atom": 9, "magnetic_order": "ferromagnetic"}, "notes_on_the_results": {"notes": ["A run for this analysis departs from the ground state's: a moment differs by 0.34 μB. So one of the two isn't converged, or they are in different states. For that reason its figures, which follow, don't count as the crystal's values.", "Bader charges, in e, as each element's mean: La +1.03, Ga −1.66 and Sb −1.85.", "Where an element's atoms differ, their charges by site are: La1 +1.15 and La2 +1.00.", "The atoms' regions have mean volumes, in Å³, of: La 28.2, Ga 32.2 and Sb 42.1."]}, "run_times": {"this_property": ["Our DFT code, r²SCAN single point with Bader charges, 2 runs (16 atoms, 200 k-points, spin-polarised): 67 to 78 s each on 16 vCPUs (AMD EPYC)."]}}